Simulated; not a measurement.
{"formula": "Ba4AgBi", "space_group": "C2/c", "property": "electric field gradients and quadrupole couplings", "method": {"name": "r²SCAN", "program": "dft", "known_error": "In our tests on 74 crystals, none a known magnet or with a U, 83 quadrupole couplings lay typically 10% from the measured ones, but small ones can be far off, and in four salts with nearly degenerate d orbitals Fe's Mössbauer splittings were mostly 1.6 to 3 times too large."}, "notes": ["The gradients are for atoms at rest. Vzz is the tensor's principal value of largest size. A coupling is the size of eQVzz/h, for the isotope's tabulated quadrupole moment Q (Stone, IAEA, INDC(NDS)-0833, 2021, and for Bi arXiv:2503.19488). A site's number counts its element's sites in the structure's order. The gradients are calculated with harder PAW data than usual, which can change the gradients at elements other than Bi by about a tenth.", "Spin–orbit coupling is left out, which can move the gradients at and beside Bi. In our tests it moved some heavy elements' by next to nothing, and Bi's in Bi₂Se₃ by over half.", "The gradients are those of the magnetic state, whose order, uneven filling of the orbitals or slight distortion can give a site a gradient or an asymmetry that the structure's symmetry forbids. Where it makes a site's atoms differ, the largest is given. An NQR line leaves out the hyperfine field of that order, which would split it.", "The remaining notes are on the crystal's structure and ground state.", "r²SCAN can give a metal moments that are too large, or that the real one lacks, and can choose the wrong order."], "caution": "Some of these results are doubtful; see the notes after them.", "values": {"sites": {"Ba1": {"Vzz_1e21_V_per_m2": -6.44, "asymmetry": 0.87, "isotope": "137Ba", "quadrupole_coupling_size_MHz": 36.7, "highest_NQR_line_MHz": 20.6}, "Ba2": {"Vzz_1e21_V_per_m2": 7.76, "asymmetry": 0.62, "isotope": "137Ba", "quadrupole_coupling_size_MHz": 44.3, "highest_NQR_line_MHz": 23.5}, "Ag": {"Vzz_1e21_V_per_m2": 11.0, "asymmetry": 0.21}, "Bi": {"Vzz_1e21_V_per_m2": -5.82, "asymmetry": 0.76, "Vzz_axis": "at 30° to its shortest bond (to Ba)", "isotope": "209Bi", "quadrupole_coupling_size_MHz": 59.4, "highest_NQR_line_MHz": 9.42}}}, "structure": {"cell": {"a": 11.151, "b": 15.885, "c": 8.214, "beta": 128.18}, "sites": [["Ba", "8f", 0.1268, 0.1878, 0.1101], ["Ba", "8f", 0.2052, 0.4499, 0.2682], ["Ag", "4e", 0, 0.9976, 0.25], ["Bi", "4e", 0, 0.6365, 0.25]], "relaxed_in": "r²SCAN", "starting_structure": "a calculated one from the Alexandria database"}, "ground_state": {"method": "r²SCAN", "program": "dft", "energy_above_hull_meV_per_atom": 81, "magnetic_order": "ferromagnetic"}, "notes_on_the_results": {"notes": ["By Löwdin's projections, Bi's p orbital along the axis of Vzz holds 1.32 electrons, and the two across it 1.31 each on average. These counts move charge from anions to cations, so they compare only between sites with like neighbours, and to about 0.03 electron. In our tests an imbalance of under 0.2 electron followed the gradient poorly.", "At Ba1, Ba2 and Ag, a coarser mesh of k-points may change the gradient by up to a quarter, or by 0.04 × 10²¹ V/m² where it is small.", "Where the asymmetry is near 1, Vzz's sign and axis say little."]}, "run_times": {"this_property": ["r²SCAN single point with electric field gradients, 2 runs (12 atoms, spin-polarised, 800 eV cutoff): 3.4 min (175 k-points) and 11 min (320 k-points) on 16 vCPUs (AMD EPYC).", "r²SCAN single point, 2 runs (12 atoms, 175 k-points, spin-polarised): 1.8 to 5.1 min each on 16 vCPUs (AMD EPYC).", "Together these used 5.6 vCPU-hours."]}}